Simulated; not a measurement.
{"formula": "Na3Sr2WO6", "space_group": "C2/m", "property": "altermagnetism and spin splitting", "method": {"name": "r²SCAN+U (U = 3 eV on W)", "program": "dft", "known_error": "Its classing of a given order agreed with a second analysis for all 137 antiferromagnets in our tests, so it is as sure as the calculated order and structure."}, "notes": ["In the calculated order, spins are opposed in all of the W–W pairs at 5.78 Å and in none at 5.99 Å. The real crystal's pattern can be another.", "The values leave out spin–orbit coupling.", "The remaining notes are on the crystal's structure and ground state.", "The gap in r²SCAN+U may be too narrow, but a U on Mo or W can also open a gap in a crystal that is really a metal.", "The magnetic orders were compared without spin–orbit coupling, which is strong on W, and can change which is lowest.", "r²SCAN+U can choose the wrong magnetic order, or give one to a crystal that really has none.", "A U can give moments to a compound with one d electron that really has none, as it does the metal SrVO₃, and VO₂, whose ions really pair."], "caution": "The crystal's structure or ground state is in some doubt; see the notes after the results.", "structure": {"cell": {"a": 5.986, "b": 10.38, "c": 5.785, "beta": 109.94}, "sites": [["Na", "2a", 0, 0, 0], ["Na", "4g", 0, 0.3464, 0], ["Sr", "4h", 0, 0.1705, 0.5], ["W", "2d", 0, 0.5, 0.5], ["O", "4i", 0.2982, 0, 0.6993], ["O", "8j", 0.2145, 0.3604, 0.7216]], "relaxed_in": "r²SCAN+U (U = 3 eV on W)", "starting_structure": "a calculated one from the Alexandria database"}, "values": {"is_altermagnet": false, "largest_spin_moment_within_a_sphere_μB": 0.44}, "ground_state": {"method": "r²SCAN+U", "program": "dft", "energy_above_hull_meV_per_atom": 69, "magnetic_order": "antiferromagnetic"}, "notes_on_the_results": {"notes": ["It isn't an altermagnet, since a translation takes one spin's atoms to the other's, which makes the two spins' bands the same at every k-point. None of the orders that were searched is one.", "The remaining notes are on the crystal's structure and ground state.", "The lowest calculated mixture of competing phases rests on the fitted energy of W, with which that metal's compounds are usually off by 0.1 eV for each of its atoms, and seldom by over 0.3. Alloys and other metal-rich compounds of W are left out in r²SCAN+U, and one of them might lower the mixture."]}}